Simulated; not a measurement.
{"material": "Cu(111) on Ta-ended Ta₂B(001) (CuAl₂ structure)", "family": "metal films on borides", "design": {"metal": "Cu(111)", "substrate": "Ta2B(001):Ta"}, "interface": "Cu(111) on Ta-ended Ta₂B(001) (CuAl₂ structure)", "metal_structure": "fcc", "model": "A clean film on a clean face, at 0 K. It is strained to a common cell with at least six of its atoms to a layer, and never to a smaller one or a multiple of that, even where the two lattices match, so it usually meets the face at many different sites. The work of adhesion is the work to part them, or twice the metal's surface energy if that is less. The contact angle follows from it by the Young–Dupré equation.", "method": "r²SCAN+rVV10 with PAW at 450 eV, in the DFT code. The learned potential PET-MAD searched for the face's reconstruction and the film's placing, and DFT relaxed the lowest that it found, with the ceramic's lower half held and the film's outer layers rigid. There is no dipole correction. Each material's crystal and surface energy, and an insulator's band edges, were calculated once beforehand, and aren't among this design's timed runs.", "check_against_measurements": {"summary": "The work of adhesion was compared with published wetting, mostly read at second hand (Samsonov 1973, Passerone 2006 and 2007, and others). Nearly all is of liquid drops, whose works were divided by 0.78, the median ratio of the liquids' measured tensions to the calculated surface energies. On 18 pairs, changes were 1.21 J/m² off, against 1.36 for predicting none. All 18 were calculated to wet fully, though 13 were measured at over 90°, perhaps on oxidised faces. Each value is then twice the metal's surface energy, whatever the substrate. With one disputed pair, Cu on TiB₂, the method is no better than predicting no change. The height is unchecked. Those pairs are all on TiB₂, ZrB₂ and HfB₂, so the other borides are unchecked, as are films of Sb, Bi and compounds.", "properties": {"work of adhesion": {"bar": "missed, with an error in a change of 1.21 J/m² where at most 0.45 was allowed, and 55% of signs right where 80% were needed", "least_change_taken_as_resolved": "1.3 J/m²"}}}, "known_limit": "The work to part is the strained film's, while the metal's surface energy is the unstrained one. The contact angle, the cap on the work of adhesion and any interface energy therefore mix the two, and may be biased where the strain changes the film's area by over 5%, as it does in this cell. The size of that bias wasn't calculated.", "warnings": ["This face's ending names its highest atoms, or an ionic crystal's highest cation, which needn't make up its whole outer plane."], "work_of_adhesion_J_per_m2": 3.71, "work_to_part_J_per_m2": 4.16, "work_to_part_before_sides_relax_J_per_m2": 4.37, "work_to_part_by_PET_MAD_J_per_m2": 3.55, "given_back_as_sides_relax_J_per_m2": {"film": 0.18, "ceramic": 0.04}, "contact_angle_degrees": 0, "metal_surface_energy_J_per_m2": 1.85, "ceramic_surface_energy_mean_of_both_faces_J_per_m2": 3.34, "first_layer_above_highest_ceramic_atom_angstrom": 2.25, "first_layer_to_nearest_ceramic_atom": {"Cu–Ta": {"least_angstrom": 2.55, "mean_angstrom": 2.65, "film_atoms": 20, "film_atoms_near_the_least": 20, "near_means_within_angstrom": 0.35}, "Cu–B": {"least_angstrom": 3.06, "mean_angstrom": 3.93, "film_atoms": 20, "film_atoms_near_the_least": 2, "near_means_within_angstrom": 0.35}}, "in_the_top_angstrom_of_a_cell_of_the_bare_face": "4 Ta", "area_angstrom2": 100.1, "film_principal_strains": [-0.0269, -0.0636], "angle_as_laid_between_film_shortest_in_plane_bond_and_face_shortest_repeat_degrees": 14.0, "k_mesh": [3, 2, 1], "crystals": ["Ta₂B is indexed in I4/mcm, with a = 5.775 Å, c = 4.853 Å, as DFT relaxed it. It started from the Crystallography Open Database's entry 1511330, which PET-MAD relaxed first."], "structure_relaxed_by_PET_MAD": {"cell_angstrom": [[5.775, 5.775, 0.0], [-11.55, 5.775, 0.0], [0.0, 0.0, 27.653]], "elements": ["Ta", "Ta", "Ta", "Ta", "Ta", "Ta", "Ta", "Ta", "Ta", "Ta", "Ta", "Ta", "B", "B", "B", "B", "B", "B", "Ta", "Ta", "Ta", "Ta", "Ta", "Ta", "Ta", "Ta", "Ta", "Ta", "Ta", "Ta", "B", "B", "B", "B", "B", "B", "Ta", "Ta", "Ta", "Ta", "Ta", "Ta", "Ta", "Ta", "Ta", "Ta", "Ta", "Ta", "B", "B", "B", "B", "B", "B", "Ta", "Ta", "Ta", "Ta", "Ta", "Ta", "Ta", "Ta", "Ta", "Ta", "Ta", "Ta", "B", "B", "B", "B", "B", "B", "Cu", "Cu", "Cu", "Cu", "Cu", "Cu", "Cu", "Cu", "Cu", "Cu", "Cu", "Cu", "Cu", "Cu", "Cu", "Cu", "Cu", "Cu", "Cu", "Cu", "Cu", "Cu", "Cu", "Cu", "Cu", "Cu", "Cu", "Cu", "Cu", "Cu", "Cu", "Cu", "Cu", "Cu", "Cu", "Cu", "Cu", "Cu", "Cu", "Cu", "Cu", "Cu", "Cu", "Cu", "Cu", "Cu", "Cu", "Cu", "Cu", "Cu", "Cu", "Cu", "Cu", "Cu", "Cu", "Cu", "Cu", "Cu", "Cu", "Cu", "Cu", "Cu", "Cu", "Cu", "Cu", "Cu", "Cu", "Cu", "Cu", "Cu", "Cu", "Cu", "Cu", "Cu", "Cu", "Cu", "Cu", "Cu", "Cu", "Cu"], "positions_angstrom": [[-0.996, 3.884, 13.458], [-6.778, 3.889, 13.512], [-6.751, 9.647, 13.424], [0.988, 7.669, 13.456], [-4.798, 7.686, 13.422], [0.994, 1.882, 13.512], [-3.902, 4.826, 13.467], [-9.647, 4.789, 13.407], [1.936, 4.761, 13.471], [3.884, 6.719, 13.454], [-1.943, 6.771, 13.452], [-7.674, 6.76, 13.402], [-2.89, 2.886, 12.259], [-2.883, 8.665, 12.217], [-8.666, 8.656, 12.219], [-5.78, 5.77, 12.214], [-5.771, 11.553, 12.218], [-0.001, 5.773, 12.259], [1.917, 6.744, 11.038], [-3.855, 6.742, 11.014], [-9.636, 6.749, 11.027], [-0.97, 1.924, 11.031], [-0.965, 7.694, 11.03], [-6.742, 7.697, 11.007], [-1.919, 4.805, 11.038], [-7.69, 4.802, 11.025], [3.854, 4.807, 11.015], [-4.806, 3.852, 11.032], [-4.808, 9.629, 11.008], [0.965, 3.857, 11.034], [-5.775, 5.77, 9.856], [0.0, 0.004, 9.854], [0.0, 5.773, 9.865], [-2.889, 2.886, 9.866], [-2.883, 8.662, 9.853], [2.882, 2.886, 9.855], [-0.963, 3.85, 8.572], [-6.738, 3.85, 8.572], [-6.738, 9.626, 8.572], [0.963, 7.7, 8.572], [-4.812, 7.7, 8.572], [0.963, 1.925, 8.572], [-3.85, 4.812, 8.572], [-3.85, 10.588, 8.572], [1.925, 4.812, 8.572], [-1.925, 0.963, 8.572], [-1.925, 6.738, 8.572], [-7.7, 6.738, 8.572], [-2.888, 2.888, 7.351], [-2.888, 8.663, 7.351], [2.888, 2.888, 7.351], [-5.776, 5.775, 7.35], [5.775, 5.775, 7.35], [-0.0, 5.775, 7.35], [1.92, 6.743, 6.147], [-3.856, 6.743, 6.147], [-9.631, 6.743, 6.147], [-0.968, 1.92, 6.148], [-0.968, 7.695, 6.148], [-6.743, 7.695, 6.148], [-1.92, 4.808, 6.148], [-7.696, 4.808, 6.148], [3.855, 4.808, 6.148], [-4.808, 3.854, 6.148], [-4.808, 9.63, 6.148], [0.967, 3.854, 6.148], [-5.776, 5.774, 5.5], [-5.776, 11.55, 5.5], [-0.0, 5.774, 5.5], [-2.888, 2.888, 5.5], [-2.888, 8.663, 5.5], [2.887, 2.888, 5.5], [-2.889, 11.556, 15.704], [-3.449, 9.189, 15.67], [-4.565, 13.246, 16.073], [-5.255, 10.996, 15.662], [-0.006, 14.436, 15.743], [-0.503, 12.108, 15.644], [-6.891, 12.783, 15.896], [-7.589, 10.499, 15.774], [-2.338, 13.942, 15.63], [-8.66, 14.447, 15.216], [-9.28, 12.184, 15.736], [-4.096, 15.586, 15.951], [-10.408, 16.121, 15.946], [-10.985, 13.894, 15.943], [-5.768, 17.331, 15.218], [-6.323, 15.008, 15.944], [-12.75, 15.654, 16.071], [-13.21, 13.327, 15.893], [-8.033, 16.711, 15.735], [-9.718, 18.404, 15.773], [-1.891, 12.556, 17.822], [-2.504, 10.249, 18.029], [-3.601, 14.289, 18.039], [-4.197, 11.943, 18.03], [-4.789, 9.658, 17.866], [0.423, 13.132, 17.898], [-5.941, 13.71, 18.058], [-6.513, 11.395, 17.94], [-1.316, 14.87, 17.896], [-7.686, 15.439, 17.934], [-8.261, 13.139, 17.91], [-8.828, 10.836, 17.964], [-9.386, 17.169, 17.962], [-9.969, 14.849, 18.01], [-10.558, 12.536, 17.934], [-5.373, 16.028, 18.011], [-11.708, 16.621, 18.038], [-12.287, 14.282, 18.056], [-7.083, 17.736, 17.91], [-14.601, 13.709, 17.939], [-0.897, 13.553, 20.097], [-1.474, 11.243, 20.097], [-2.63, 15.286, 20.097], [-3.207, 12.976, 20.097], [-3.784, 10.666, 20.097], [-4.362, 8.356, 20.097], [-4.94, 14.708, 20.097], [-5.517, 12.398, 20.097], [-6.095, 10.088, 20.097], [-6.672, 16.441, 20.097], [-7.25, 14.131, 20.097], [-7.827, 11.821, 20.097], [-8.405, 18.174, 20.097], [-8.982, 15.863, 20.097], [-9.56, 13.553, 20.097], [-10.137, 11.243, 20.097], [-10.715, 17.596, 20.097], [-11.292, 15.286, 20.097], [-11.87, 12.976, 20.097], [-13.602, 14.708, 20.097], [-2.822, 11.628, 22.153], [-3.4, 9.318, 22.153], [-4.554, 13.361, 22.153], [-5.132, 11.051, 22.153], [0.066, 14.516, 22.153], [-0.512, 12.206, 22.153], [-6.865, 12.783, 22.153], [-7.442, 10.473, 22.153], [-2.244, 13.938, 22.153], [-8.597, 14.516, 22.153], [-9.175, 12.206, 22.153], [-3.977, 15.671, 22.153], [-10.33, 16.248, 22.153], [-10.907, 13.938, 22.153], [-5.71, 17.404, 22.153], [-6.287, 15.093, 22.153], [-12.64, 15.671, 22.153], [-13.217, 13.361, 22.153], [-8.02, 16.826, 22.153], [-9.752, 18.558, 22.153]]}, "structure_relaxed_by_DFT": {"cell_angstrom": [[5.775, 5.775, 0.0], [-11.55, 5.775, 0.0], [0.0, 0.0, 27.653]], "elements": ["Ta", "Ta", "Ta", "Ta", "Ta", "Ta", "Ta", "Ta", "Ta", "Ta", "Ta", "Ta", "B", "B", "B", "B", "B", "B", "Ta", "Ta", "Ta", "Ta", "Ta", "Ta", "Ta", "Ta", "Ta", "Ta", "Ta", "Ta", "B", "B", "B", "B", "B", "B", "Ta", "Ta", "Ta", "Ta", "Ta", "Ta", "Ta", "Ta", "Ta", "Ta", "Ta", "Ta", "B", "B", "B", "B", "B", "B", "Ta", "Ta", "Ta", "Ta", "Ta", "Ta", "Ta", "Ta", "Ta", "Ta", "Ta", "Ta", "B", "B", "B", "B", "B", "B", "Cu", "Cu", "Cu", "Cu", "Cu", "Cu", "Cu", "Cu", "Cu", "Cu", "Cu", "Cu", "Cu", "Cu", "Cu", "Cu", "Cu", "Cu", "Cu", "Cu", "Cu", "Cu", "Cu", "Cu", "Cu", "Cu", "Cu", "Cu", "Cu", "Cu", "Cu", "Cu", "Cu", "Cu", "Cu", "Cu", "Cu", "Cu", "Cu", "Cu", "Cu", "Cu", "Cu", "Cu", "Cu", "Cu", "Cu", "Cu", "Cu", "Cu", "Cu", "Cu", "Cu", "Cu", "Cu", "Cu", "Cu", "Cu", "Cu", "Cu", "Cu", "Cu", "Cu", "Cu", "Cu", "Cu", "Cu", "Cu", "Cu", "Cu", "Cu", "Cu", "Cu", "Cu", "Cu", "Cu", "Cu", "Cu", "Cu", "Cu"], "positions_angstrom": [[-0.993, 3.88, 13.411], [-6.759, 3.865, 13.454], [-6.744, 9.632, 13.383], [0.99, 7.667, 13.408], [-4.807, 7.696, 13.384], [0.978, 1.902, 13.455], [-3.88, 4.827, 13.407], [-9.634, 4.803, 13.354], [1.938, 4.786, 13.407], [3.867, 6.716, 13.397], [-1.946, 6.753, 13.395], [-7.692, 6.745, 13.356], [-2.889, 2.887, 12.232], [-2.885, 8.666, 12.214], [-8.668, 8.658, 12.217], [-5.781, 5.771, 12.214], [-5.772, 11.553, 12.212], [-0.001, 5.773, 12.225], [1.93, 6.732, 10.99], [-3.844, 6.731, 10.972], [-9.622, 6.734, 10.982], [-0.957, 1.933, 10.984], [-0.956, 7.707, 10.982], [-6.732, 7.707, 10.962], [-1.932, 4.816, 10.991], [-7.705, 4.816, 10.981], [3.842, 4.819, 10.972], [-4.82, 3.842, 10.984], [-4.82, 9.618, 10.96], [0.955, 3.842, 10.984], [-5.774, 5.772, 9.812], [-0.002, 0.003, 9.812], [-0.001, 5.774, 9.824], [-2.888, 2.887, 9.819], [-2.885, 8.661, 9.811], [2.884, 2.889, 9.811], [-0.963, 3.85, 8.572], [-6.738, 3.85, 8.572], [-6.738, 9.626, 8.572], [0.963, 7.7, 8.572], [-4.812, 7.7, 8.572], [0.963, 1.925, 8.572], [-3.85, 4.812, 8.572], [-3.85, 10.588, 8.572], [1.925, 4.812, 8.572], [-1.925, 0.963, 8.572], [-1.925, 6.738, 8.572], [-7.7, 6.738, 8.572], [-2.888, 2.888, 7.351], [-2.888, 8.663, 7.351], [2.888, 2.888, 7.351], [-5.776, 5.775, 7.35], [5.775, 5.775, 7.35], [-0.0, 5.775, 7.35], [1.92, 6.743, 6.147], [-3.856, 6.743, 6.147], [-9.631, 6.743, 6.147], [-0.968, 1.92, 6.148], [-0.968, 7.695, 6.148], [-6.743, 7.695, 6.148], [-1.92, 4.808, 6.148], [-7.696, 4.808, 6.148], [3.855, 4.808, 6.148], [-4.808, 3.854, 6.148], [-4.808, 9.63, 6.148], [0.967, 3.854, 6.148], [-5.776, 5.774, 5.5], [-5.776, 11.55, 5.5], [-0.0, 5.774, 5.5], [-2.888, 2.888, 5.5], [-2.888, 8.663, 5.5], [2.887, 2.888, 5.5], [-2.902, 11.557, 15.663], [-3.465, 9.19, 15.605], [-4.573, 13.247, 15.999], [-5.266, 10.994, 15.592], [-0.013, 14.441, 15.693], [-0.516, 12.123, 15.588], [-6.891, 12.781, 15.822], [-7.602, 10.505, 15.696], [-2.334, 13.938, 15.582], [-8.668, 14.45, 15.29], [-9.289, 12.185, 15.657], [-4.094, 15.576, 15.863], [-10.431, 16.137, 15.86], [-11.002, 13.904, 15.876], [-5.778, 17.335, 15.289], [-6.328, 15.006, 15.886], [-12.762, 15.662, 15.995], [-13.227, 13.341, 15.817], [-8.045, 16.715, 15.658], [-9.724, 18.402, 15.702], [-1.873, 12.57, 17.78], [-2.49, 10.261, 17.957], [-3.59, 14.297, 17.96], [-4.182, 11.955, 17.954], [-4.772, 9.672, 17.804], [0.442, 13.142, 17.84], [-5.924, 13.718, 17.99], [-6.496, 11.406, 17.872], [-1.302, 14.885, 17.839], [-7.67, 15.451, 17.876], [-8.245, 13.151, 17.838], [-8.814, 10.845, 17.893], [-9.373, 17.179, 17.894], [-9.952, 14.863, 17.92], [-10.543, 12.55, 17.869], [-5.354, 16.042, 17.928], [-11.696, 16.627, 17.961], [-12.277, 14.297, 17.986], [-7.067, 17.75, 17.831], [-14.587, 13.721, 17.876], [-0.89, 13.553, 20.02], [-1.468, 11.243, 20.02], [-2.623, 15.286, 20.02], [-3.2, 12.976, 20.02], [-3.778, 10.666, 20.02], [-4.355, 8.356, 20.02], [-4.933, 14.708, 20.02], [-5.51, 12.398, 20.02], [-6.088, 10.088, 20.02], [-6.665, 16.441, 20.02], [-7.243, 14.131, 20.02], [-7.82, 11.821, 20.02], [-8.398, 18.174, 20.02], [-8.975, 15.864, 20.02], [-9.553, 13.553, 20.02], [-10.13, 11.243, 20.02], [-10.708, 17.596, 20.02], [-11.286, 15.286, 20.02], [-11.863, 12.976, 20.02], [-13.596, 14.708, 20.02], [-2.815, 11.628, 22.076], [-3.393, 9.318, 22.076], [-4.548, 13.361, 22.076], [-5.125, 11.051, 22.076], [0.072, 14.516, 22.076], [-0.505, 12.206, 22.076], [-6.858, 12.783, 22.076], [-7.435, 10.473, 22.076], [-2.238, 13.938, 22.076], [-8.59, 14.516, 22.076], [-9.168, 12.206, 22.076], [-3.97, 15.671, 22.076], [-10.323, 16.248, 22.076], [-10.9, 13.938, 22.076], [-5.703, 17.404, 22.076], [-6.28, 15.094, 22.076], [-12.633, 15.671, 22.076], [-13.21, 13.361, 22.076], [-8.013, 16.826, 22.076], [-9.745, 18.559, 22.076]]}, "work_of_adhesion_is_capped": "The calculated work to part is larger than the metal's own work of cohesion, so the work of adhesion is the latter. The work to part is the interface's, and a margin of under about 0.1 J/m² doesn't settle which would break first.", "run_times": ["search of a film's placings with PET-MAD (152 atoms): 128 s on 16 vCPUs (AMD EPYC).", "r²SCAN+rVV10 relaxation of a slab, 5 runs (72 to 152 atoms): 64 to 556 s each on 16 vCPUs (AMD EPYC, Intel Xeon)."]}